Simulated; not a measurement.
{"formula": "YCuOSe", "space_group": "P4/nmm", "property": "surface energy and band edges", "of": {"face": "(1 0 1)", "termination": "Y, with CuO at 0.45 Å beneath it as cut"}, "method": {"name": "r²SCAN on a slab, with HSE06 for the band edges that are marked so", "program": "dft", "known_error": "In our tests on ten faces, ionisation energies were on average 0.4 eV off in HSE06 and 0.8 in r²SCAN, and up to 1.1 and 1.7 too low (MgO), and seven faces' affinities 0.3 and 0.4 eV off on average, and up to 0.9 and 1.2; the surface energy is untested."}, "notes": ["The band edges are the crystal's own, and leave out the face's states in the gap.", "The cut breaks 10.8 Y–Se (3.20 Å), 5.4 Cu–Cu (2.74 Å), 5.4 Cu–Se (2.50 Å) and 5.4 Y–O (2.23 Å) bonds per nm², for the two new faces together.", "The Cu–Cu pairs were taken for bonds by their distances alone. Here those atoms are at most weakly bonded to each other, so those pairs are better read as contacts.", "The slab is bare and stoichiometric. A learned potential (PET-OMat) chose its cut and starting positions, from which r²SCAN relaxed it, with its middle held. A reconstruction may have been missed.", "The remaining notes are on the crystal's structure and ground state.", "r²SCAN puts Cu's and Ag's filled d levels too high, so such a compound's gap is typically 0.6 to 1.1 eV too narrow, and can close."], "values": {"surface_energy_J_per_m2": 0.88, "ionisation_energy_eV": 3.18, "electron_affinity_eV": 1.42, "ionisation_energy_hse06_eV": 3.69, "electron_affinity_hse06_eV": 1.26, "gap_at_face_eV": 1.35, "filled_surface_states_above_valence_top_eV": 0.24, "empty_surface_states_below_conduction_bottom_eV": 0.18, "tensile_surface_stress_averaged_over_directions_N_per_m": 0.2, "outer_atoms_move_out_from_slab_middle_A": {"Y": -0.2}}, "structure": {"origin_choice": 2, "cell": {"a": 3.872, "c": 8.737}, "sites": [["Y", "2c", 0.25, 0.25, 0.3723], ["Cu", "2a", 0.75, 0.25, 0], ["O", "2b", 0.75, 0.25, 0.5], ["Se", "2c", 0.25, 0.25, 0.8185]], "relaxed_in": "r²SCAN", "starting_structure": "a calculated one from the Materials Cloud three-dimensional crystals database, as copied in the data set Massive Atomic Diversity", "slab": {"atoms": 40, "thickness_A": 17.7, "surface_cell": {"a": 3.87, "b": 9.56, "gamma": 90.0}}}, "ground_state": {"method": "r²SCAN", "program": "dft", "energy_above_hull_meV_per_atom": 13, "magnetic_order": "none"}, "notes_on_the_results": {"notes": ["Another cut of this face gives 0.88 J/m²."]}, "run_times": {"this_property": ["The learned potential PET-OMat, first guess at the structure, which DFT may not use (8 atoms): 10 s on 4 vCPUs (Intel Xeon).", "The learned potential PET-OMat, screening and relaxations of candidate slabs, 3 runs (at most 128 atoms): from 41 s (1 face) to 5.0 min (12 faces) on 16 vCPUs, summing to 6.6 min.", "r²SCAN relaxation in a fixed cell, 8 runs (cell with vacuum): from 15 s (32 atoms, 9 k-points, 5 steps) to 40 s (48 atoms, 10 k-points, 6 steps) on 16 vCPUs (AMD EPYC), summing to 3.4 min.", "r²SCAN single point, 11 runs: from 9 s (8 atoms, 108 k-points) to 54 s (32 atoms, 16 k-points, cell with vacuum) on 4 vCPUs (AMD EPYC), summing to 5.6 min.", "r²SCAN single point, 4 runs (cell with vacuum): from 25 s (40 atoms, 18 k-points) to 34 s (48 atoms, 16 k-points) on 16 vCPUs (AMD EPYC), summing to 1.9 min.", "r²SCAN single point with band energies, 4 runs (cell with vacuum): from 32 s (40 atoms, 18 k-points, bands at 21 k-points) to 56 s (48 atoms, 16 k-points, bands at 28 k-points) on 16 vCPUs (AMD EPYC), summing to 2.9 min.", "r²SCAN single point with band energies, 2 runs (8 atoms, bands at 1 k-point): 9 s (72 k-points) and 9 s (64 k-points) on 4 vCPUs (AMD EPYC).", "HSE06 single point with band energies (8 atoms, 72 k-points, bands at 1 k-point): 16 s on 16 vCPUs (AMD EPYC).", "HSE06 single point, 4 runs (cell with vacuum): from 4.2 min (32 atoms, 9 k-points) to 23 min (32 atoms, 8 k-points) on 16 vCPUs (AMD EPYC), summing to 42 min.", "Together these used 16 vCPU-hours.", "These runs were for 4 cuts of its faces together."]}}